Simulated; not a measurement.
{"formula": "LaSc5", "space_group": "Cm", "property": "Bader charges", "method": {"name": "r²SCAN, with Bader's analysis of the density", "program": "our DFT code", "known_error": "In our tests on over 100 crystals, our DFT code's and VASP's mean charges of an element differed by 0.01 e in the median, and by about 0.3 e at most, in perchlorates, where our DFT code's match a calculation with all the electrons."}, "notes": ["A Bader charge is not an oxidation state: in a salt it's usually smaller, and in an alloy it also counts how the atoms share the space.", "Our own script averages the atoms' charges, and gives any maximum of the density on a bond between two like atoms of a non-metal or metalloid to those atoms.", "Electrons between the atoms, as in an electride, count as an atom's unless the density has a maximum there.", "The remaining notes are on the crystal's structure and ground state.", "r²SCAN can give a metal moments that are too large, or that the real one lacks, and can choose the wrong order."], "caution": "Some of these results are doubtful; see the notes after them.", "values": {"mean_charges_e": {"La": -0.4, "Sc": null}, "mean_basin_volumes_Å3": {"La": 36.0, "Sc": 24.0}, "electrons_outside_the_atoms_per_formula_unit": null}, "structure": {"cell": {"a": 12.247, "b": 3.402, "c": 7.978, "beta": 103.98}, "sites": [["La", "2a", 0, 0, 0], ["Sc", "2a", 0.0579, 0, 0.5931], ["Sc", "2a", 0.3289, 0, 0.6471], ["Sc", "2a", 0.3835, 0, 0.2775], ["Sc", "2a", 0.675, 0, 0.333], ["Sc", "2a", 0.7256, 0, 0.9251]], "relaxed_in": "r²SCAN", "starting_structure": "a calculated one from the Alexandria database"}, "ground_state": {"method": "r²SCAN", "program": "our DFT code", "energy_above_hull_meV_per_atom": 65, "magnetic_order": "antiferromagnetic"}, "notes_on_the_results": {"notes": ["The density has maxima away from the nuclei, whose 0.63 electrons per formula unit belong to no atom.", "Some are so faint that a small change of the density could remove them. Sc has +0.21 e with them and about +0.09 without, so its charge is not settled.", "The basins leave out 3% of the cell, where the density is under 0.001 electrons per bohr³ or belongs to no atom."]}, "run_times": {"this_property": ["Our DFT code, r²SCAN single point with Bader charges, 2 runs (12 atoms, 288 k-points, spin-polarised): 4.6 to 11 min each on 16 vCPUs (AMD EPYC)."]}}